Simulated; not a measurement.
{"formula": "Cs2U3OsO12", "space_group": "R-3m", "property": "Mössbauer parameters", "of": {"nucleus": "189Os"}, "method": {"name": "r²SCAN", "program": "dft", "known_error": "These runs use the DFT code's usual PAW data, as the ground state did."}, "notes": ["The parameters are for atoms at rest. Velocities are for the γ ray of 36.2 keV. The coupling is eQVzz, for the ground level's tabulated quadrupole moment Q of +860 mb (Stone, IAEA, INDC(NDS)-0833, 2021).", "The hyperfine field rests on the calculated magnetic order, leaves out its orbital and dipolar parts, which can be as large, and isn't given as a value. It has hardly been tested at this nucleus, and may be several times off.", "The isomer shift is against a source of ¹⁸⁹Ir, from the density at the nucleus by a straight line that is fitted to the measured shifts of 5 sites. So few sites, none of them in an alloy, make the known error itself unsure, and three of them are complex ions, which we calculated in salts of our own choice. We haven't compared this nucleus's calculated couplings with measured ones.", "Spin–orbit coupling is left out, which can move the gradients at and beside U and Os. In our tests it moved some heavy elements' by next to nothing, and Bi's in Bi₂Se₃ by over half.", "The gradients are those of the magnetic state, whose order, uneven filling of the orbitals or slight distortion can give a site a gradient or an asymmetry that the structure's symmetry forbids.", "The gradient at Os depends on how its open d shell is filled, which spin–orbit coupling, left out here, can change. In our tests on four salts of Fe with nearly degenerate d orbitals, the splittings were mostly 1.6 to 3 times too large.", "The remaining notes are on the crystal's structure and ground state.", "A partly filled 5f shell has several states in r²SCAN, and a calculation can end in one that is up to 0.1 eV per atom above the lowest, with another gap and another ranking of the magnetic orders.", "The ground state's moments on uranium are the spins alone, without the orbital moments that spin–orbit coupling brings. The real moments on uranium, and their order, may be quite different, or they may vanish.", "Without a U, r²SCAN can turn an insulating oxide or halide with moments into a metal.", "The magnetic orders were compared without spin–orbit coupling, which is strong on Os, and can change which is lowest.", "r²SCAN can give a metal moments that are too large, or that the real one lacks, and can choose the wrong order."], "caution": "The crystal's structure or ground state is in some doubt; see the notes after the results.", "structure": {"cell": {"a": 7.861, "c": 18.331}, "sites": [["Cs", "6c", 0, 0, 0.3716], ["U", "9d", 0.5, 0, 0.5], ["Os", "3a", 0, 0, 0], ["O", "18h", 0.1174, 0.8826, 0.9403], ["O", "18h", 0.1273, 0.8727, 0.1939]], "relaxed_in": "r²SCAN", "starting_structure": "a calculated one from the Alexandria database"}, "values": {"sites": {"Os": {"isomer_shift_mm_per_s": -0.27, "quadrupole_coupling_mm_per_s": 0.87, "Vzz_1e21_V_per_m2": 1.22, "asymmetry": 0.62, "Vzz_axis": "at 41° to its shortest bond (to O)", "contact_hyperfine_field_T": null}}}, "ground_state": {"method": "r²SCAN", "program": "dft", "energy_above_hull_meV_per_atom": 20, "magnetic_order": "antiferromagnetic", "kind_of_order_is_decided_in_this_method": false}, "notes_on_the_results": {"notes": ["At Os the calculation gives a contact hyperfine field of size 103.3 T.", "By Löwdin's projections in the DFT code, Os's d orbitals hold 5.62 electrons, and dxy + dx²−y² − (dxz + dyz)/2 − dz² is −0.02, with z along the axis of Vzz. These counts move charge from anions to cations, so they compare only between sites with like neighbours, and to about 0.03 electron. A positive imbalance makes Vzz more positive, but uneven p orbitals, which aren't counted, often outweigh it.", "The remaining notes are on the crystal's structure and ground state.", "The magnetic order is undecided, since the lowest states are too close to rank with confidence.", "In its magnetic order, a distortion strains the crystal by up to 0.3% and shifts atoms by up to 0.03 Å, which is averaged out in the structure that is given.", "The ground state's Fermi level lies less than 0.1 eV above a gap of about 0.6 eV, with 2 electrons between them for every 36 atoms, and less than 0.1 eV below a gap of about 0.3 eV, with 2 holes between them for every 36 atoms. r²SCAN puts the filled 5f levels of uranium too high and the empty ones too low, which can close a gap."]}, "run_times": {"this_property": ["r²SCAN single point with electric field gradients (36 atoms, 160 k-points, spin-polarised): 5.3 min on 16 vCPUs (Intel Xeon).", "r²SCAN single point with electric field gradients on a coarser k-mesh as a check (36 atoms, 96 k-points, spin-polarised): 7.4 min on 16 vCPUs (Intel Xeon).", "r²SCAN single point (36 atoms, 160 k-points, spin-polarised): 5.9 min on 16 vCPUs (Intel Xeon).", "Together these used 5.0 vCPU-hours."]}}